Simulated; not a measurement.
{"series": "on hydroxylated α-Al₂O₃(0001), with 15.3 bridging OH per nm²: SiH₂I₂ loses one I after another, the first as it arrives from the gas", "what_changes": "the number of ligands already lost", "about": "These values are gathered from the members' own records, and the series may have further members that aren't given here. A pair of members is compared in the methods that have both. The methods disagree on it if two put it in opposite orders, each by more than any stated margin, and it's otherwise too close to tell if one is within that margin. Signs are counted likewise. A percentage is null where the mean size is within the margin. Agreement between methods doesn't show that they're right.", "quantities": [{"quantity": "the largest rise on the whole way from the reactants to the products, any desorption included, in eV", "methods_and_checks": ["Plane-wave PAW DFT on slabs in the DFT code, with no zero-point terms. A learned potential proposed the structures, r²SCAN+rVV10 converged them, and any other method is a single point on those. This sort of step missed our check against measurements. Against 4 measured apparent activation energies, of silanes with silica's OH and of water with Al–CH₃, with zero-point terms added, r²SCAN+rVV10 was off by 0.27 eV on average (31% of their mean size), and too low in 2. On the same structures the error was 0.26 eV (30%) in HSE06-D3(BJ), 0.28 eV (33%) in rev-vdW-DF2, 0.48 eV (56%) in RPBE. Of 5 differences over 0.3 eV between those cases, r²SCAN+rVV10 had the right sign in 3, and was off by 0.45 eV (55%) on average. One reference was measured in supercritical CO₂, and one is our slope through two measured rates. No barrier of a metal precursor, or on a nitride, was checked. As a rough test of energies, one molecule's ligand exchanges in r²SCAN+rVV10 released this share of a whole cycle's measured heat, which includes the film's condensation: 72% for Al₂O₃. RPBE has no dispersion term, so can put a state that dispersion binds, as it does a large adsorbed molecule, far too high. The methods' agreement is therefore also counted without it."], "members": [{"member": "0", "note": "Its own record lists a doubt. Its barrier is out of a deeper well, in which a bond has already changed.", "r²SCAN+rVV10": 0.76, "HSE06-D3(BJ)": 0.93, "rev-vdW-DF2": 0.66, "RPBE": 0.71, "ωB97M-V": 0.71}, {"member": "1", "note": "Its own record lists a doubt.", "r²SCAN+rVV10": 1.02, "HSE06-D3(BJ)": 1.15, "rev-vdW-DF2": 0.91, "ωB97M-V": 0.95}], "agreement": {"margin": 0.03, "all methods but RPBE": {"on_each_member's_sign": {"agree": 2, "disagree": 0}, "on_each_pair's_order": {"agree": 1, "disagree": 0}}, "all methods": {"on_each_member's_sign": {"agree": 2, "disagree": 0}, "on_each_pair's_order": {"agree": 1, "disagree": 0}}, "HSE06-D3(BJ) against r²SCAN+rVV10": {"on_each_member's_sign": {"agree": 2, "disagree": 0}, "on_each_pair's_order": {"agree": 1, "disagree": 0}, "mean_difference": 0.15, "mean_absolute_difference_as_percent_of_the_mean_size": 16.9, "mean_absolute_difference_in_changes_between_members_as_percent_of_their_mean_size": 15.4}, "rev-vdW-DF2 against r²SCAN+rVV10": {"on_each_member's_sign": {"agree": 2, "disagree": 0}, "on_each_pair's_order": {"agree": 1, "disagree": 0}, "mean_difference": -0.105, "mean_absolute_difference_as_percent_of_the_mean_size": 11.8, "mean_absolute_difference_in_changes_between_members_as_percent_of_their_mean_size": 3.8}, "ωB97M-V against r²SCAN+rVV10": {"on_each_member's_sign": {"agree": 2, "disagree": 0}, "on_each_pair's_order": {"agree": 1, "disagree": 0}, "mean_difference": -0.06, "mean_absolute_difference_as_percent_of_the_mean_size": 6.7, "mean_absolute_difference_in_changes_between_members_as_percent_of_their_mean_size": 7.7}}}, {"quantity": "the reaction energy, in eV", "methods_and_checks": ["Plane-wave PAW DFT on slabs in the DFT code, with no zero-point terms. A learned potential proposed the structures, r²SCAN+rVV10 converged them, and any other method is a single point on those. This sort of step missed our check against measurements. Against 4 measured apparent activation energies, of silanes with silica's OH and of water with Al–CH₃, with zero-point terms added, r²SCAN+rVV10 was off by 0.27 eV on average (31% of their mean size), and too low in 2. On the same structures the error was 0.26 eV (30%) in HSE06-D3(BJ), 0.28 eV (33%) in rev-vdW-DF2, 0.48 eV (56%) in RPBE. Of 5 differences over 0.3 eV between those cases, r²SCAN+rVV10 had the right sign in 3, and was off by 0.45 eV (55%) on average. One reference was measured in supercritical CO₂, and one is our slope through two measured rates. No barrier of a metal precursor, or on a nitride, was checked. As a rough test of energies, one molecule's ligand exchanges in r²SCAN+rVV10 released this share of a whole cycle's measured heat, which includes the film's condensation: 72% for Al₂O₃. RPBE has no dispersion term, so can put a state that dispersion binds, as it does a large adsorbed molecule, far too high. The methods' agreement is therefore also counted without it."], "members": [{"member": "0", "note": "Its own record lists a doubt. Its barrier is out of a deeper well, in which a bond has already changed.", "r²SCAN+rVV10": -0.55, "HSE06-D3(BJ)": -0.69, "rev-vdW-DF2": -0.5, "RPBE": 0.24, "ωB97M-V": -0.64}, {"member": "1", "note": "Its own record lists a doubt.", "r²SCAN+rVV10": 0.62, "HSE06-D3(BJ)": 0.75, "rev-vdW-DF2": 0.53, "RPBE": 0.17, "ωB97M-V": 0.56}], "agreement": {"margin": 0.03, "all methods but RPBE": {"on_each_member's_sign": {"agree": 2, "disagree": 0}, "on_each_pair's_order": {"agree": 1, "disagree": 0}}, "all methods": {"on_each_member's_sign": {"agree": 1, "disagree": 1}, "on_each_pair's_order": {"agree": 0, "disagree": 1}}, "HSE06-D3(BJ) against r²SCAN+rVV10": {"on_each_member's_sign": {"agree": 2, "disagree": 0}, "on_each_pair's_order": {"agree": 1, "disagree": 0}, "mean_difference": -0.005, "mean_absolute_difference_as_percent_of_the_mean_size": 23.1, "mean_absolute_difference_in_changes_between_members_as_percent_of_their_mean_size": 23.1}, "rev-vdW-DF2 against r²SCAN+rVV10": {"on_each_member's_sign": {"agree": 2, "disagree": 0}, "on_each_pair's_order": {"agree": 1, "disagree": 0}, "mean_difference": -0.02, "mean_absolute_difference_as_percent_of_the_mean_size": 12.0, "mean_absolute_difference_in_changes_between_members_as_percent_of_their_mean_size": 12.0}, "ωB97M-V against r²SCAN+rVV10": {"on_each_member's_sign": {"agree": 2, "disagree": 0}, "on_each_pair's_order": {"agree": 1, "disagree": 0}, "mean_difference": -0.075, "mean_absolute_difference_as_percent_of_the_mean_size": 12.8, "mean_absolute_difference_in_changes_between_members_as_percent_of_their_mean_size": 2.6}, "RPBE against r²SCAN+rVV10": {"on_each_member's_sign": {"agree": 1, "disagree": 1}, "on_each_pair's_order": {"agree": 0, "disagree": 1}, "mean_difference": 0.17, "mean_absolute_difference_as_percent_of_the_mean_size": 106.0, "mean_absolute_difference_in_changes_between_members_as_percent_of_their_mean_size": 106.0}}}]}